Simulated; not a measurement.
{"formula": "Hg2Ge2AsP3", "space_group": "C2", "property": "point defect", "of": {"defect": "C on As's site"}, "method": {"name": "HSE06 supercell at one k-point, with the atoms held where r²SCAN left them after a search in PBEsol, and corrected for its size", "program": "VASP 6.6.1, with our DFT code for the band gap and the permittivities, and pydefect 0.10.1 for the correction", "known_error": "Only two deep acceptors' levels were checked, which were 0.06 and 0.13 eV deeper than measured; those tests had no host whose gap r²SCAN closes."}, "notes": ["A shallow level's depth isn't the hybrid's own, since the model takes its mass and permittivity from the study in r²SCAN.", "The remaining notes are on the crystal's structure and ground state.", "The ground state's two gaps alone don't show whether spin–orbit coupling has inverted the bands."], "caution": "Some of these results are doubtful; see the notes after them.", "structure": {"cell": {"a": 12.421, "b": 5.773, "c": 5.803, "beta": 117.37}, "sites": [["Hg", "4c", 0.1303, 0, 0.8684], ["Ge", "4c", 0.1263, 0.4854, 0.38], ["As", "2a", 0, 0.7164, 0], ["P", "2b", 0, 0.2701, 0.5], ["P", "4c", 0.2494, 0.2365, 0.282]], "relaxed_in": "r²SCAN", "starting_structure": "a calculated one from the Open Quantum Materials Database"}, "values": {"host_band_gap_eV": 0.49, "stable_charges": [0, -1], "transition_levels": [{"charges": "0/-1", "above_valence_band_eV": 0.0, "below_conduction_band_eV": 0.49, "kind": "shallow acceptor"}]}, "ground_state": {"method": "r²SCAN", "program": "our DFT code", "energy_above_hull_meV_per_atom": 22, "magnetic_order": "none"}, "notes_on_the_results": {"notes": ["Charges from +1 to −1 were calculated, in a supercell of 48 atoms whose images lie 10.7 Å apart. There, at one mean-value k-point, away from Γ, VASP relaxed ten defect structures with PBEsol, and then, with r²SCAN, the best at each charge that the defect held. A relaxation stops, often at its first step in the second functional, once it is predicted to gain under 4 meV more in the first or 8 meV in the second, and that gain is counted. One that runs out of steps may have up to 50 meV left. The size correction (after Kumagai and Oba) uses a static permittivity of 19 to 21 by axis, from our DFT code's perturbation theory with r²SCAN. That functional gives this crystal a direct gap of only 0.09 eV, so the permittivity is a rough one, from a coarse k-mesh that avoids the points of high symmetry.", "VASP then ran HSE06 on two of the defect's structures and on the perfect cell, with the atoms held. Those are the states that were stable in r²SCAN or might become so, and the hybrid hasn't tested any other charge. The valence-band top is the perfect cell's highest level, moved by r²SCAN's step from its k-point to the true top, and the gap of 0.5 eV is HSE06's by our DFT code. Spin–orbit coupling is left out, and may narrow that gap by up to a few tenths of an eV.", "As the Fermi level rises through the gap, the defect's charge goes from 0 to −1. (0/−1) is shallow: no deeper state of its hole was found, and a hydrogen-like model with a calculated band mass of 0.21 free-electron masses binds it by under 0.01 eV. No positive state was found to be stable in the gap.", "Counting from the valence-band top, the study from r²SCAN's energies, in the same gap, has (0/−1) shallow, under 0.01 eV from the valence-band top by a hydrogen-like model.", "At a charge of −1, it has 2 Ge at 1.99 Å and 2 Hg at 2.28 Å, where As had 2 Ge at 2.43 Å and 2 Hg at 2.65 Å.", "In HSE06 some of the charge is in a band at a charge of 0, so that state is left out.", "These further numbers aren't settled. A state at a charge of 0 isn't counted, since some of the charge is in a band. If it is counted, then by HSE06's own states, at 0 and −1, (0/−1) lies 0.11 eV inside the valence band. The energy of so spread a hole depends on the cell. At its one k-point, the perfect crystal's highest filled level lies 0.37 eV below the valence-band top, and the hole gains up to 0.12 eV by exchange with itself.", "With so narrow a gap in r²SCAN the bands are far from parabolic, so the band mass is rough, and so is a shallow level's depth. Only the nearest neighbours are listed, so longer bonds may be left out.", "The remaining notes are on the crystal's structure and ground state.", "In r²SCAN, a gap as narrow as this crystal's is often half the real one, or less."]}, "run_times": {"this_property": ["Our DFT code, r²SCAN single point (8 atoms, 48 k-points): 9 s on 4 vCPUs (Intel Xeon Platinum 8488C).", "Our DFT code, HSE06 single point (8 atoms, 75 k-points): 58 s on 16 vCPUs (AMD EPYC).", "Our DFT code, HSE06 single point with band energies (8 atoms, 75 k-points, bands at 5 k-points): 1.8 min on 16 vCPUs (AMD EPYC).", "Our DFT code, r²SCAN single point with band energies (8 atoms, 5×5×5 k-mesh, bands at 4 k-points): 12 s on 4 vCPUs (AMD EPYC).", "Our DFT code, r²SCAN DFPT permittivity and Born charges with their ground state (8 atoms, 50 k-points): 1.9 min on 16 vCPUs (AMD EPYC).", "Our DFT code, r²SCAN DFPT Γ-point phonons with their ground state (8 atoms, 50 k-points): 11 min on 16 vCPUs (AMD EPYC).", "pydefect, finite-size charge corrections, 10 runs: 1 to 3 s each on 4 vCPUs (AMD EPYC), summing to 23 s.", "Its runs, timed or not, include those on the perfect crystal, and the semilocal search for the defect's structures."]}}